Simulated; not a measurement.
{"formula": "Ag2CdSiSe2S2", "space_group": "C2", "property": "point defect", "of": {"defect": "interstitial H"}, "method": {"name": "r²SCAN supercell at one k-point, searched from several starting structures in PBEsol, corrected for its size, and set against HSE06's band edges", "program": "VASP 6.6.1, with our DFT code for the band edges and the permittivity, and pydefect 0.10.1 for the correction", "known_error": "Hydrogen's levels were 0.07 eV from measured ones on average in eight semiconductors; formation energies were 0.5 eV off for Schottky and Frenkel pairs, nearly all in halides, and a like calculation of neutral oxygen vacancies was 0.8 eV off."}, "notes": ["Charges from +1 to −1 were calculated, in a supercell of 48 atoms whose images lie 10.8 Å apart. There, at one mean-value k-point, away from Γ, VASP relaxed twelve defect structures with PBEsol, and then, with r²SCAN, the best at each charge that the defect held. A relaxation stops, often at its first step in the second functional, once it is predicted to gain under 4 meV more in the first or 8 meV in the second, and that gain is counted. One that runs out of steps may have up to 50 meV left. The size correction (after Kumagai and Oba) uses a static permittivity of 8.7 to 10.2 by axis.", "H₂ is taken as no richer than at 1000 K and 1 bar, and all else is at 0 K. Steam and hydrogen's other gaseous compounds are counted only as solids at 0 K, so in a crystal that hydrogen reduces easily the true formation energy is higher.", "Only its likeliest places were calculated, so a lower one may have been missed. Only the nearest neighbours are listed, so longer bonds may be left out.", "The remaining notes are on the crystal's structure and ground state.", "r²SCAN puts Cu's and Ag's filled d levels too high, so such a compound's gap is typically 0.6 to 1.1 eV too narrow, and can close."], "structure": {"cell": {"a": 13.061, "b": 5.675, "c": 5.685, "beta": 115.06}, "sites": [["Ag", "4c", 0.2498, 0, 0.2875], ["Cd", "2a", 0, 0.5184, 0], ["Si", "2b", 0, 0.0255, 0.5], ["Se", "4c", 0.1207, 0.7959, 0.8344], ["S", "4c", 0.1065, 0.2337, 0.3819]], "relaxed_in": "r²SCAN", "starting_structure": "a calculated one from the Open Quantum Materials Database"}, "values": {"host_band_gap_eV": 1.72, "stable_charges": [1, -1], "transition_levels": [{"charges": "+1/-1", "above_valence_band_eV": 1.25, "below_conduction_band_eV": 0.47}], "formation_energy_with_fermi_level_at_valence_band_top_eV": {"+1": 0.53, "-1": 3.03}, "formation_energy_with_fermi_level_in_mid_gap_eV": 1.39, "growth_for_these_energies": {"favours_the_defect": "most", "chemical_potentials_from_elements_at_0_K_eV": {"H": -0.71}, "in_equilibrium_with": ["H₂ gas at 1000 K and 1 bar"]}}, "ground_state": {"method": "r²SCAN", "program": "our DFT code", "energy_above_hull_meV_per_atom": 33, "magnetic_order": "none"}, "notes_on_the_results": {"notes": ["Aligned by the mean electrostatic potential, HSE06's valence-band top lies 0.44 eV below r²SCAN's, and its conduction-band bottom 0.20 eV above r²SCAN's, whose gap is 1.08 eV with the supercell's settings. Unless it is said below, a deep level stays put while those edges move, so its depth changes by that edge's shift.", "The level (+1/−1) takes more than one electron at once (negative U), and there the charge 0 lies 0.44 eV higher by a hydrogen-like estimate.", "At a charge of +1, it has 1 S at 1.37 Å, and one Ag atom has moved 0.9 Å away from it. At a charge of −1, it has 1 Si at 1.48 Å, and one Si atom has moved 0.7 Å towards it."]}, "run_times": {"this_property": ["Our DFT code, r²SCAN single point (8 atoms, 48 k-points): 9 s on 4 vCPUs (Intel Xeon 6975P-C).", "Our DFT code, HSE06 single point with band energies (8 atoms, 75 k-points, bands at 2 k-points): 75 s on 16 vCPUs (AMD EPYC).", "Our DFT code, r²SCAN single point with band energies (8 atoms, 5×5×5 k-mesh, bands at 4 k-points): 21 s on 4 vCPUs (AMD EPYC).", "Our DFT code, r²SCAN DFPT Γ-point phonons, permittivity and Born charges with their ground state (8 atoms, 128 k-points, further k-points of its own for the field's response): 4.7 min on 16 vCPUs (Intel Xeon).", "pydefect, finite-size charge corrections, 13 runs: 2 to 3 s each on 4 vCPUs (AMD EPYC), summing to 34 s.", "Its runs, timed or not, include those on the perfect crystal, and any on an element, but not those behind its hull of competing phases."]}}